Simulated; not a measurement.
{"what": "the Mo 3d and S 2p XPS lines at a defect", "defect": "a vacancy of S", "place": "1.5 Å into the monolayer MoS₂ from interface 2, monolayer MoS₂ over amorphous SiO₂", "stack": "amorphous SiO₂ on monolayer MoS₂", "model": "The clean cell has 183 atoms and is 12.7 × 11.0 Å in the plane. It repeats 6 Å of monolayer MoS₂ and 16 Å of amorphous SiO₂, with no vacuum. The periodic stack alternates unstrained monolayer MoS₂ with amorphous SiO₂, whose outermost O atoms are 14 Å apart, across van der Waals gaps. The oxide's faces have 2.9 hydroxyl groups per nm². The oxide was melted and quenched alone, between flat walls, on the learned potential NEP89, and then annealed on the learned potential PET-MAD, while a restraint kept the film from polarising along the normal. This one was chosen from 8 that r²SCAN+rVV10 relaxed, by their energies, gaps, built-in fields and odd coordinations. r²SCAN+rVV10 aged it by keeping whichever of 84 local disturbances lowered it, and relaxed its atoms and its period. It is one model of many possible local structures.", "method": "XPS binding energies by ΔSCF in VASP 6.6.1, with plane waves to 420 eV and PAW potentials, in the screened hybrid HSE06, the meta-GGA r²SCAN and the GGA PBEsol, each self-consistent. A binding energy is the total energy with one core electron taken from one atom, less the ground state's, with the atoms held. The valence electrons relax about the hole. The hole is spherical and has no spin, and the other core electrons are frozen, so there are no multiplets, spin–orbit splittings, satellites or widths. The structures were relaxed beforehand in our DFT code's HSE06 with D3(BJ). The runs have the one k-point (¼, ¼, ¼). The electron leaves the cell, and the hole's periodic images are removed by this study's own solution of Komsa and Pasquarello's model, with the layers' calculated optical permittivities. That leaves a lone hole at its nearest interface, with the thick layer on each side going on for ever, and with any layer of under 8.5 Å between them as it is. No layer has free carriers. That model has 1.6 Å of vacuum on each side of the monolayer, which best fitted the calculated potential about holes in such stacks. The defect has the lowest form that a search found near its site, from starts that were built by rule or proposed by learned potentials. It's named as it was built, and its bonds show what it became. Only a few of the added and near atoms have a hole. Most near ones were picked for a bond to an added atom or for the largest change of their potential in our DFT code, so they aren't typical. Each charge has the spin that a search for lower electronic states found in our DFT code, and keeps it with the hole. Of the charges that stayed at the defect, those given are up to three that HSE06 has lowest as the Fermi level crosses the gap of monolayer MoS₂, with the one at its top, and the neutral one of a bare O vacancy. None under −4 was tried, and those over +4 only for some impurities and added protons. The defect's own images are removed by that model too, with static permittivities, and its cell is lined up with the clean stack at the far atoms. The PAW files are H, Mo_sv, O, S_GW and Si_GW. VASP's warning from BRMIX comes once, as a charged cell's run starts from neutral atoms' densities, and is harmless there. Where mixing didn't settle, a run went on by direct minimisation, and any error from FEXCP is that first try's.", "known_errors": "Against measurements, this study's HSE06 values (r²SCAN's at metals) were off on average by 0.32 eV (28.4%) in 55 shifts of atoms at interfaces or defects (with the right sign in 50 of the 51 of 0.3 eV or more), 0.33 eV (12.1%) in 16 shifts between layers (with the right sign in 16 of the 16 of 0.3 eV or more) and 0.42 eV (42% of a typical shift of 1 eV) in 38 lines counted from another element's or from a metal's Fermi level. Our marks are 25% with nine right signs in ten for each of the first two groups, and 0.5 eV for the third. By those, the first misses. Without GeO₂'s values, whose miss led us to change Ge's PAW file, the first group was 0.29 eV (26.6%) off, and the first misses. 49 more measured values have no calculated one. A measured peak's assignment to a bonding is itself often inferred, and some were measured on another shell, as Ga's and Ge's 3d. As a test of the frozen core, HSE06's shifts between gas molecules were set against all-electron ΔSCF in PySCF: Mo 3d was, in one shift, 0.33 eV (7%) too large; S 2p was, on average over 2 shifts, 0.52 eV (7%) too large. In r²SCAN, a cell of twice the area moved six shifts in three clean stacks by up to 0.04 eV (4% of a shift of 1 eV), and a 4 × 4 mesh of k-points by up to 0.01. A shift between two layers includes this model's interface dipole. Its error can only be judged from the band offsets, which have the functional's own error too. In our DFT code's HSE06 its barrier for holes from MoS₂ into amorphous SiO₂, as a mean over its interfaces, is 1.17 eV (30%) under one laboratory's measurement. Over this study's defects the size checks average 0.02, 0.03 and 0.07 eV at charges 0, ±1 and ±2 (about 9, 3 and 6% of the initial-state changes), though far-reaching forms have none. At ±3 and ±4, where few have one, the correction for the defect's images averages 0.4 eV (25%). No higher charge has one, so those are the least sure. ", "notes": ["An unpaired electron splits the lines of the atoms that it lies on, and the values are of the mean."], "conventions": "A shift is positive where the binding energy is higher, and counts from a layer's mean line in the clean stack: Mo 3d and S 2p from that of the monolayer MoS₂. A mean line is that of the layer's regular inner atoms, with their mean initial state and the mean screening of up to three of them. A shift's initial-state part is that of the core's Kohn–Sham level in the ground state, and its final-state part is the rest, which comes from how the hole is screened. Each binding energy is calculated as a difference from the same line in a gas, and put on an absolute scale by the measured Mo 3d₅/₂ at 233.9 eV in Mo(C₅H₅)₂H₂ (as given in Wiebelhaus, Inorg. Chem.) and S 2p₃/₂ at 170.2 eV in H₂S (as given in Jolly, Lawrence Berkeley Laboratory report LBL-2565, 1974). A shift uses no measured value. The valence edge of monolayer MoS₂ is the lone sheet's, at the layer's middle in the clean stack, in each functional's own bands, and a crystal's includes spin–orbit coupling. Its distance from this cell's last filled level is our DFT code's, with r²SCAN's for PBEsol. A measurement from the Fermi level is higher by that level's height over the edge. An IAO charge is an atom's charge in our DFT code's intrinsic atomic orbitals, in HSE06, without the hole. Atoms keep their numbers in the clean stack. A depth counts from the plane that divides two layers, which an interface's own atoms can lie on either side of. Interface 1 is monolayer MoS₂ under amorphous SiO₂. Interface 2 is monolayer MoS₂ over amorphous SiO₂. Added atoms follow the last. A change is an atom's binding energy with the defect, less its own in the clean stack. Places in Å count from the defect's centre, with z across the layers. In the model of the images the defect is three Gaussian charges of either sign, at that centre and 4 Å above and below it, which add up to its own and are fitted to the far atoms' levels. A size check is what a cell of twice the area, relaxed again, would add to a line's initial-state part, going by the potential at that atom in our DFT code's HSE06. The values don't include it.", "mean_lines_of_the_clean_stack": [{"line": "Mo 3d", "layer": "monolayer MoS₂", "inner_atoms": 16, "of_which_a_hole_counts_in_the_mean": 1, "shift_eV": "the zero", "Mo 3d₅/₂ binding energy from the valence edge of monolayer MoS₂, eV": {"HSE06": 228.38, "r²SCAN": 228.54, "PBEsol": 228.54}, "standard_deviation_of_their_initial_state_shifts_in_PBEsol_eV": 0.02, "slope_of_the_layer's_initial_state_shifts_along_z_in_PBEsol_eV_per_nm": -0.01, "part of the line that is screening by the other layers, in the continuum model, eV": 0.19}, {"line": "S 2p", "layer": "monolayer MoS₂", "inner_atoms": 32, "of_which_a_hole_counts_in_the_mean": 1, "shift_eV": "the zero", "S 2p₃/₂ binding energy from the valence edge of monolayer MoS₂, eV": {"HSE06": 160.83, "r²SCAN": 161.06, "PBEsol": 161.36}, "standard_deviation_of_their_initial_state_shifts_in_PBEsol_eV": 0.04, "slope_of_the_layer's_initial_state_shifts_along_z_in_PBEsol_eV_per_nm": -0.01, "part of the line that is screening by the other layers, in the continuum model, eV": 0.22}], "the_same_atoms_in_the_clean_stack": [{"atom": "Mo9", "place": "3.1 Å into the monolayer MoS₂ from interface 2", "bonds_angstrom": {"S4": 2.381, "S3": 2.388, "S11": 2.39, "S10": 2.391, "S2": 2.392, "S5": 2.393}, "iao_charge": 0.41, "Mo 3d shift, eV": {"HSE06": -0.01, "r²SCAN": -0.01, "PBEsol": -0.02}, "parts_of_PBEsol's_shift_eV": {"initial_state": -0.01, "final_state": -0.01}}, {"atom": "S4", "place": "1.6 Å into the monolayer MoS₂ from interface 1", "bonds_angstrom": {"Mo12": 2.377, "Mo9": 2.381, "Mo41": 2.386}, "bond_angles_degrees": [83, 84, 84], "iao_charge": -0.17, "S 2p shift, eV": {"HSE06": -0.02, "r²SCAN": -0.02, "PBEsol": -0.01}, "parts_of_PBEsol's_shift_eV": {"initial_state": -0.03, "final_state": 0.02}}], "with_the_defect": [{"charge": "0", "net_spin_moment_mu_B": 0, "Fermi levels at which our DFT code's HSE06 has it lowest of the charges that stayed at the defect, in eV over the valence edge of monolayer MoS₂ where that layer comes nearest, in a gap of 2.12 eV": [0.0, 1.52], "place": "1.5 Å into the monolayer MoS₂ from interface 2", "atoms_with_a_hole": [{"atom": "Mo9", "which": "2.4 Å from the defect's centre", "place": "3.0 Å into the monolayer MoS₂ from interface 1", "bonds_angstrom": {"S4": 2.345, "S10": 2.376, "S2": 2.376, "S3": 2.379, "S11": 2.38}, "iao_charge": 0.38, "Mo 3d shift, eV": {"HSE06": -0.11, "r²SCAN": -0.13, "PBEsol": -0.13}, "parts_of_PBEsol's_shift_eV": {"initial_state": -0.04, "final_state": -0.09}, "change_eV": {"HSE06": -0.1, "r²SCAN": -0.11, "PBEsol": -0.11}, "parts_of_PBEsol's_change_eV": {"initial_state": -0.03, "final_state": -0.08}, "size_check_eV": 0.0}, {"atom": "S4", "which": "3.1 Å from the defect's centre", "place": "1.5 Å into the monolayer MoS₂ from interface 1", "bonds_angstrom": {"Mo12": 2.342, "Mo9": 2.345, "Mo41": 2.35}, "bond_angles_degrees": [82, 83, 83], "iao_charge": -0.14, "S 2p shift, eV": {"HSE06": -0.06, "r²SCAN": -0.06, "PBEsol": -0.08}, "parts_of_PBEsol's_shift_eV": {"initial_state": -0.15, "final_state": 0.07}, "change_eV": {"HSE06": -0.04, "r²SCAN": -0.04, "PBEsol": -0.06}, "parts_of_PBEsol's_change_eV": {"initial_state": -0.11, "final_state": 0.05}, "size_check_eV": 0.0}], "near_atoms_angstrom": {"Mo9": [1.52, -0.87, 1.59], "Mo41": [-1.56, -0.88, 1.58], "Mo12": [-0.02, 1.81, 1.59], "S3": [1.52, -2.66, 0.02], "S11": [3.07, 0.03, 0.02], "S31": [-1.56, -2.67, 0.02], "S4": [-0.02, 0.03, 3.11], "S34": [-3.11, 0.02, 0.02], "S14": [1.53, 2.71, 0.03], "S44": [-1.56, 2.7, 0.03], "Mo1": [-0.02, -3.62, 1.56], "Mo23": [3.12, 1.84, 1.57], "Mo42": [-3.16, 1.83, 1.56], "S2": [1.57, -2.7, 3.1], "S10": [3.14, -0.01, 3.1], "S30": [-1.63, -2.71, 3.08], "S13": [1.53, 2.76, 3.11]}, "PBEsol's initial-state changes of the near atoms' lines, with no hole, eV": {"Mo9 3d": -0.03, "Mo41 3d": -0.03, "Mo12 3d": -0.03, "S3 2p": 0.01, "S11 2p": 0.01, "S31 2p": 0.01, "S4 2p": -0.11, "S34 2p": 0.01, "S14 2p": 0.01, "S44 2p": 0.02, "Mo1 3d": 0.03, "Mo23 3d": 0.03, "Mo42 3d": 0.03, "S2 2p": 0.08, "S10 2p": 0.08, "S30 2p": 0.08, "S13 2p": 0.08}}, {"charge": "−1", "net_spin_moment_mu_B": 1, "hirshfeld_spins_in_dft's_HSE06": {"Mo41": -0.34}, "Fermi levels at which our DFT code's HSE06 has it lowest of the charges that stayed at the defect, in eV over the valence edge of monolayer MoS₂ where that layer comes nearest, in a gap of 2.12 eV": [1.52, 2.12], "place": "1.5 Å into the monolayer MoS₂ from interface 2", "atoms_with_a_hole": [{"atom": "Mo9", "which": "2.5 Å from the defect's centre", "place": "3.0 Å into the monolayer MoS₂ from interface 1", "bonds_angstrom": {"S2": 2.357, "S4": 2.358, "S3": 2.378, "S10": 2.391, "S11": 2.394}, "iao_charge": 0.36, "Mo 3d shift, eV": {"HSE06": -1.05, "r²SCAN": -1.04, "PBEsol": -1.02}, "parts_of_PBEsol's_shift_eV": {"initial_state": -0.92, "final_state": -0.1}, "change_eV": {"HSE06": -1.04, "r²SCAN": -1.03, "PBEsol": -1.0}, "parts_of_PBEsol's_change_eV": {"initial_state": -0.91, "final_state": -0.09}, "size_check_eV": 0.01}, {"atom": "S4", "which": "3.1 Å from the defect's centre", "place": "1.5 Å into the monolayer MoS₂ from interface 1", "bonds_angstrom": {"Mo12": 2.357, "Mo9": 2.358, "Mo41": 2.36}, "bond_angles_degrees": [82, 82, 86], "iao_charge": -0.21, "S 2p shift, eV": {"HSE06": -0.6, "r²SCAN": -0.58, "PBEsol": -0.59}, "parts_of_PBEsol's_shift_eV": {"initial_state": -0.71, "final_state": 0.12}, "change_eV": {"HSE06": -0.58, "r²SCAN": -0.57, "PBEsol": -0.57}, "parts_of_PBEsol's_change_eV": {"initial_state": -0.67, "final_state": 0.1}, "size_check_eV": 0.0}], "near_atoms_angstrom": {"Mo41": [-1.45, -0.79, 1.56], "Mo9": [1.66, -0.86, 1.61], "Mo12": [0.05, 1.92, 1.62], "S31": [-1.45, -2.6, 0.0], "S34": [-3.0, 0.11, -0.01], "S3": [1.63, -2.61, 0.0], "S4": [0.1, 0.09, 3.1], "S44": [-1.47, 2.79, 0.02], "S11": [3.17, 0.08, 0.02], "S14": [1.61, 2.78, 0.03], "Mo1": [0.09, -3.56, 1.54], "Mo42": [-3.07, 1.92, 1.54], "Mo23": [3.24, 1.92, 1.54], "S30": [-1.51, -2.64, 3.04], "S33": [-3.07, 0.07, 3.07], "S2": [1.69, -2.68, 3.11], "S43": [-1.52, 2.87, 3.1]}, "PBEsol's initial-state changes of the near atoms' lines, with no hole, eV": {"Mo41 3d": -0.64, "Mo9 3d": -0.91, "Mo12 3d": -0.88, "S31 2p": -0.55, "S34 2p": -0.55, "S3 2p": -0.59, "S4 2p": -0.67, "S44 2p": -0.57, "S11 2p": -0.61, "S14 2p": -0.6, "Mo1 3d": -0.47, "Mo42 3d": -0.44, "Mo23 3d": -0.51, "S30 2p": -0.31, "S33 2p": -0.41, "S2 2p": -0.44, "S43 2p": -0.32}}], "agreement_of_the_functionals_on_the_changes": {"margin": 0.1, "all methods": {"on_each_atom's_sign": {"agree": 2, "disagree": 0, "too_close_to_tell": 2}, "on_each_pair's_order": {"agree": 5, "disagree": 0, "too_close_to_tell": 1}}, "r²SCAN against HSE06": {"on_each_atom's_sign": {"agree": 2, "disagree": 0, "too_close_to_tell": 2}, "on_each_pair's_order": {"agree": 5, "disagree": 0, "too_close_to_tell": 1}, "mean_difference": 0.0025, "mean_absolute_difference_as_percent_of_the_mean_size": 1.7, "mean_absolute_difference_in_changes_between_atoms_as_percent_of_their_mean_size": 2.0}, "PBEsol against HSE06": {"on_each_atom's_sign": {"agree": 2, "disagree": 0, "too_close_to_tell": 2}, "on_each_pair's_order": {"agree": 5, "disagree": 0, "too_close_to_tell": 1}, "mean_difference": 0.005, "mean_absolute_difference_as_percent_of_the_mean_size": 4.5, "mean_absolute_difference_in_changes_between_atoms_as_percent_of_their_mean_size": 5.7}}, "median minutes for one hole on 32 CPUs, with each functional starting from the last one's orbitals": {"PBEsol": 2.6, "r²SCAN": 4.0, "HSE06": 18.6}, "run_times": ["single points of the ground state in VASP, in PBEsol, then r²SCAN, then HSE06, 3 runs (182 to 183 atoms): 2,381 to 3,382 s each on 32 vCPUs (AMD EPYC, Intel Xeon).", "single points with a core hole in VASP, in PBEsol, then r²SCAN, then HSE06, 8 runs (182 to 183 atoms): 788 to 3,435 s each on 32 vCPUs (AMD EPYC, Intel Xeon).", "single points with a core hole in VASP, in PBEsol, then r²SCAN, 2 runs (182 atoms): 273 to 805 s each on 32 vCPUs (AMD EPYC, Intel Xeon)."]}